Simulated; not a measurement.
{"formula": "C15H10Cl4N2O5", "space_group": "P-1", "property": "Bader charges", "method": {"name": "r²SCAN+rVV10, with Bader's analysis of the density", "program": "our DFT code", "known_error": "In our tests on over 100 crystals, our DFT code's and VASP's mean charges of an element differed by 0.01 e in the median, and by about 0.3 e at most, in perchlorates, where our DFT code's match a calculation with all the electrons."}, "notes": ["Sites are numbered by element in the order of the structure's list, and are given only where an element's atoms differ by 0.05 e or more.", "A Bader charge is not an oxidation state: in a salt it's usually smaller, and in an alloy it also counts how the atoms share the space.", "Our own script averages the atoms' charges, and gives any maximum of the density on a bond between two like atoms of a non-metal or metalloid to those atoms.", "The remaining notes are on the crystal's structure and ground state.", "In a crystal of molecules, the gap in r²SCAN+rVV10 was typically 35 to 45% narrower than by G₀W₀ in our tests."], "structure": {"cell": {"a": 6.794, "b": 8.434, "c": 15.056, "alpha": 84.09, "beta": 84.04, "gamma": 72.7}, "sites": [["C", "2i", 0.0206, 0.0568, 0.3167], ["C", "2i", 0.1142, 0.8885, 0.2789], ["C", "2i", 0.1448, 0.7648, 0.438], ["C", "2i", 0.1477, 0.8711, 0.1871], ["C", "2i", 0.1675, 0.7471, 0.3386], ["C", "2i", 0.1998, 0.4727, 0.8605], ["C", "2i", 0.2273, 0.7137, 0.154], ["C", "2i", 0.23, 0.3398, 0.9249], ["C", "2i", 0.241, 0.5896, 0.3063], ["C", "2i", 0.2392, 0.4332, 0.7717], ["C", "2i", 0.2695, 0.5717, 0.214], ["C", "2i", 0.2964, 0.1737, 0.9019], ["C", "2i", 0.2867, 0.4307, 0.6248], ["C", "2i", 0.3028, 0.2674, 0.7488], ["C", "2i", 0.3329, 0.1341, 0.8136], ["H", "2i", 0.0601, 0.1504, 0.467], ["H", "2i", 0.1497, 0.6009, 0.8777], ["H", "2i", 0.1994, 0.6607, 0.6862], ["H", "2i", 0.2038, 0.3648, 0.9951], ["H", "2i", 0.3008, 0.4738, 0.5553], ["H", "2i", 0.3183, 0.074, 0.9547], ["H", "2i", 0.3791, 0.0065, 0.7953], ["H", "2i", 0.3794, 0.1624, 0.6215], ["H", "2i", 0.3943, 0.0631, 0.3797], ["H", "2i", 0.3835, 0.9103, 0.6367], ["O", "2i", 0.0488, 0.1672, 0.5332], ["O", "2i", 0.1275, 0.0973, 0.3688], ["O", "2i", 0.1552, 0.8598, 0.7051], ["O", "2i", 0.2904, 0.7188, 0.4842], ["O", "2i", 0.4651, 0.9747, 0.6015], ["N", "2i", 0.2313, 0.5308, 0.6919], ["N", "2i", 0.3283, 0.2727, 0.6566], ["Cl", "2i", 0.0949, 0.0453, 0.1132], ["Cl", "2i", 0.2717, 0.6938, 0.0411], ["Cl", "2i", 0.2898, 0.4152, 0.3801], ["Cl", "2i", 0.3548, 0.3769, 0.1752]], "relaxed_in": "r²SCAN+rVV10", "starting_structure": "a measured one from the Crystallography Open Database"}, "values": {"mean_charges_e": {"C": 0.41, "H": 0.36, "O": -1.24, "N": -1.37, "Cl": -0.19}, "charges_of_unlike_sites_e": {"C1": 1.81, "C2": 0.04, "C3": 1.75, "C4": 0.13, "C5": 0.03, "C6": 0.01, "C7": 0.17, "C8": -0.02, "C9": 0.12, "C10": 0.39, "C11": 0.15, "C12": -0.02, "C13": 1.15, "C14": 0.4, "C15": 0.0, "H1": 0.66, "H2": 0.08, "H3": 0.57, "H4": 0.06, "H5": 0.21, "H6": 0.06, "H7": 0.09, "H8": 0.59, "H9": 0.63, "H10": 0.62, "O1": -1.22, "O2": -1.28, "O3": -1.26, "O4": -1.22, "O5": -1.22}, "mean_basin_volumes_Å3": {"C": 8.7, "H": 4.2, "O": 17.5, "N": 13.7, "Cl": 28.9}}, "ground_state": {"method": "r²SCAN+rVV10", "program": "our DFT code", "energy_above_hull_meV_per_atom": 235, "magnetic_order": "none"}, "notes_on_the_results": {"notes": ["The remaining notes are on the crystal's structure and ground state.", "Its volume ends 6% smaller than in the measured structure from which it began. The calculation leaves out thermal and zero-point expansion."]}, "run_times": {"this_property": ["Our DFT code, r²SCAN+rVV10 single point with Bader charges (72 atoms, 60 k-points): 95 s on 16 vCPUs (Intel Xeon)."]}}